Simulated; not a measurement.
{"step": "SiH3N(CH3)2* → SiH2N(CH3)2* + H*", "covered_by": "CH3*, 6 in the cell, or 4.8 a nm²", "face": "tetragonal WSi₂(112)", "about": "Part of a network of reactions for the thermal atomic layer deposition of WSi2 on itself. The slab was cut from the crystal at rev-vdW-DF2's lattice (a = 3.226, c = 7.858 Å), and is 8.4 Å thick, with its lowest 57% of atoms held and Si outermost. In rev-vdW-DF2 it had the lowest surface energy of 19 endings of 9 low-index faces that aren't polar, each in its smallest cell, at chemical potentials midway between those of the film's equilibria with its two neighbouring solids. In rev-vdW-DF2's tests of this slab with Cl, CO and an adatom, a finer k-mesh than the energies' moved an energy of adsorption by up to 0.005 eV (0.3%), a wider cell (where the site was the same) by 0.04 eV (2.4%), and more held layers by 0.09 eV (5.5%), where the percentages are of those energies' mean size. Its outer atoms shift off their symmetric places, in patterns that lie within 0.02 eV a cell of one another. The film is taken to be this form of the crystal, though it may grow in another, or be amorphous.", "method": "Plane-wave PAW DFT in our DFT code. rev-vdW-DF2 made the structures and vibrations, from starts that learned potentials proposed, and r²SCAN+rVV10, optB88-vdW and RPBE are single points on those structures. optB88-vdW is close kin to rev-vdW-DF2, so their agreement shows little. RPBE has no dispersion, so it binds large fragments too weakly, to the slab and to each other. A star marks what is adsorbed. Energies are electronic, with no zero-point energy unless they say so. PET-MAD ran with D3 dispersion. The slab is W24Si60, with its lowest 48 atoms held, in a cell of 1.24 nm² by 27.5 Å, with a dipole correction. Its k-mesh is 2×2 shifted for structures and 3×3 for energies, which are extrapolated from a Gaussian smearing of 0.2 eV. Each energy had a search for lower electronic states. rev-vdW-DF2's also tested for a magnet, and the other methods have spin only where it found one. In a bond or a structure the slab's atoms are marked (s) and the layer's (l), and z is from the slab's highest atom under the layer alone. Atoms count as bonded within 1.22 times the sum of their covalent radii plus 0.1 Å, and hollows of different stacking aren't told apart. Wavenumbers are with the slab held still, so by the reduced mass the stretch of a bond to one of its atoms is too low, by up to about half where that atom is much the lighter. The layer is held still too, so the stretch of a heavy atom's bond to one of its light atoms can be several times too low. The layer's copies are spectators, and whatever the equation names is added to them. Every structure has that same count, which stay whole on the slab but are arranged anew, and its energy is taken against the layer alone, as its own search arranged it, which needn't be the lowest way. What is added can squeeze the spectators into the rest of a small cell, which can cost more than on a wide face at this coverage. Only a metal atom that is added, bare or in a complex, may bond to spectators, and not if one of its ligands is their like. Any other bond to one counts as another species, and so as another step. Whether such a layer would form, or last at a process's temperature, isn't tested here. Each reactant and product is at its lowest found, in a cell of its own with the whole layer. But SiH3N(CH3)2* was sought by landing the free molecule, so a lower form may lie behind a barrier. A path may pass through such a form, and the values still count from the given one.", "the_layer_alone_in_rev-vdW-DF2": {"copies_by_their_bonds": {"C to 1 Si": 6}}, "search": "The learned potential PET-MAD began 18 scans and 40 guesses with the bonds half made, tried tops in 96 further arrangements of the spectators, and refined the lowest. DFT tried 2 of its lowest paths, and a lower one may exist. Moves between sites, of the spectators too, are taken to be faster than the step.", "known_errors": ["Against 15 barriers of small molecules on Ru, Rh, Ir and NiAl, derived from measurements (three are those of functionals that match molecular beams, one of them RPBE), the mean absolute error was 0.41 eV (46% of the mean size) in rev-vdW-DF2, 0.50 (55%) in r²SCAN+rVV10, 0.35 (39%) in optB88-vdW and 0.16 (18%) in RPBE. On average rev-vdW-DF2 put the 7 from the gas 0.56 eV (77%) too low, the 5 splittings on the surface 0.29 eV (31%) too low and the 3 recombinations 0.28 eV (22%) too high. In rev-vdW-DF2, 29 differences between them of over 0.2 eV (0.87 on average) were 58% off, and 86% had the right sign. So rev-vdW-DF2 missed our pass mark (0.2 eV and 25%, with differences under 50% off and 85% right in sign). RPBE met it. Trends between faces are barely tested. No measured case had a halogen, a precursor or a large ligand, or was on Mo or a silicide.", "That check is of clean faces. Among spectators only two values were checked, water's binding among O on Ru and CO's barrier to burning among O on Rh (with 0.44 of a layer, against the measured 0.5), and the mean absolute error was 0.18 eV (20% of the mean size) in rev-vdW-DF2, 0.33 (37%) in r²SCAN+rVV10, 0.18 (21%) in optB88-vdW and 0.27 (30%) in RPBE. These are too few for a pass.", "A lower arrangement may exist. A fragment that is no step's reactant has seldom had such a start.", "Of 161 random states and tops on covered faces, a search twice as long from another seed found one lower by over 0.1 eV for 29 (18%), by 1.12 eV at most, and only a higher one for 25. It found one for 1 of the 2 that had none.", "In 14 random cases with no spin in the narrower cells, VASP's r²SCAN+rVV10 gave the saddles' heights over their two ends within 0.008 eV of this program's on average (1.0% of their mean size), and 0.04 eV at worst."], "outcome": "The top is a saddle that was converged on DFT's forces, with a negative curvature along its mode. DFT relaxations from its two sides gave the structures before and after it. Those could stop at 0.05 eV/Å, so either may be a shelf and no true minimum.", "top_above_the_reactants_eV": {"covered": {"rev-vdW-DF2": 1.39, "r²SCAN+rVV10": 1.35, "optB88-vdW": 1.47, "RPBE": 2.29, "range": "0.94 eV, 58% of their mean size (0.12 eV without RPBE)"}, "clean": {"rev-vdW-DF2": 0.35, "r²SCAN+rVV10": 0.39, "optB88-vdW": 0.41, "RPBE": 0.39}}, "top_above_the_free_molecule_eV": {"covered": {"rev-vdW-DF2": 1.08, "r²SCAN+rVV10": 1.01, "optB88-vdW": 1.04, "RPBE": 2.54, "range": "1.53 eV, 108% of their mean size (0.07 eV without RPBE)", "signs": "agree"}, "clean": {"rev-vdW-DF2": -0.96, "r²SCAN+rVV10": -1.04, "optB88-vdW": -0.92, "RPBE": 0.15}}, "rise_of_the_top_from_the_clean_face_eV": {"rev-vdW-DF2": 2.04, "r²SCAN+rVV10": 2.04, "optB88-vdW": 1.96, "RPBE": 2.39, "range": "0.43 eV, 20% of their mean size (0.08 eV without RPBE)", "signs": "agree"}, "rates": {"about": "By transition-state theory, at kT/h over the highest in free energy of the top and the two sides, with no tunnelling, diffusion or count of equivalent paths. Where two fragments meet, a constant is per site, and is to be multiplied by both coverages. The adsorbate's atoms vibrate harmonically on a rigid slab, with imaginary modes and those under 50 cm⁻¹ raised to that, which understates the entropy of what is loosely bound. They leave out the layer's own vibrations and the entropy of its arrangements. The products apart have no energy here, so no rise to them is counted.", "°C": [200, 300, 400], "forward": {"rev-vdW-DF2_zero_point_change_to_the_top_eV": -0.04, "rev-vdW-DF2_prefactor_over_the_top_at_300_°C_per_s": "7.2e+10", "log10_rate_constant_per_s": {"rev-vdW-DF2": [-3.4, -1.0, 0.8], "r²SCAN+rVV10": [-3.0, -0.6, 1.1], "optB88-vdW": [-4.3, -1.7, 0.1], "RPBE": [-13.1, -8.9, -6.0], "range": [10.1, 8.3, 7.1], "range_without_RPBE": [1.3, 1.1, 1.0]}}, "from_the_gas": {"about": "Of an ideal gas that is trapped at every collision, and then either leaves or takes this step, on 15 sites a nm². It assumes a free way to where the path begins, which may be a ready hole in the layer, so the real chance may be orders of magnitude lower.", "collisions_per_site_and_s_at_10_Pa": [9300.0, 8500.0, 7800.0], "log10_chance_per_collision_if_the_way_in_is_free": {"rev-vdW-DF2": [-17.3, -15.1, -13.6], "r²SCAN+rVV10": [-16.5, -14.5, -13.1], "optB88-vdW": [-16.9, -14.8, -13.4], "RPBE": [-32.8, -28.0, -24.6], "range": [16.3, 13.5, 11.5], "range_without_RPBE": [0.8, 0.6, 0.5]}}}, "in_rev-vdW-DF2": {"apart": {"SiH3N(CH3)2*": "it lies clear of the slab", "H*": "H to 1 W"}, "along_the_path": {"before": {"eV_against_the_top_on_the_structures_mesh": -1.32, "parting_Si10–H11_Å": 1.5, "bonded": "it lies clear of the slab"}, "top": {"eV_against_the_top_on_the_structures_mesh": 0.0, "parting_Si10–H11_Å": 1.73, "bonded": "Si to 1 Si; H to 1 Si"}, "after": {"eV_against_the_top_on_the_structures_mesh": -1.71, "parting_Si10–H11_Å": 3.27, "bonded": "N to 1 Si; Si to 1 Si and 1 W; H to 2 Si"}}, "at_the_top": {"bonds_to_the_slab_Å": {"Si10–Si(s)": [2.59], "H11–Si(s)": [1.71]}, "own_bonds_Å": {"C1–N5": 1.45, "N5–C6": 1.46, "N5–Si10": 1.74, "Si10–H11": 1.73, "Si10–H12": 1.5, "Si10–H13": 1.49}, "bader_charge_e": -0.27, "bader_charges_e": {"C1": 0.35, "N5": -1.44, "C6": 0.35, "Si10": 2.45}, "work_function_eV": {"the_layer_alone": 4.12, "with_it": 3.85}, "wavenumbers_cm-1": "150i 66 89 132 145 148 205 241 289 330 340 401 569 639 641 795 890 965 1014 1053 1081 1124 1165 1266 1325 1395 1418 1419 1430 1447 1468 2071 2123 2874 2880 2912 2921 2987 3000", "to_the_nearest_spectators_Å": ["H4–H(l) 2.29", "H12–H(l) 2.46", "H2–H(l) 2.67"], "structure_Å": "C1 0.00 0.00 2.72; H2 0.72 -0.46 3.43; H3 0.33 -0.22 1.70; H4 0.04 1.10 2.87; N5 -1.35 -0.49 2.95; C6 -1.86 -0.16 4.27; H7 -1.31 -0.71 5.06; H8 -1.74 0.92 4.48; H9 -2.92 -0.42 4.35; Si10 -2.39 -1.28 1.80; H11 -1.16 -1.14 0.60; H12 -2.34 -2.78 1.77; H13 -3.75 -0.91 2.30; Si(s) -1.93 -2.05 -0.63; H(l) -0.22 3.30 2.33; H(l) -3.46 -4.91 2.26; H(l) 3.13 -0.11 2.31"}}, "notes": ["SiH3N(CH3)2* is bound differently on the clean face (N to 1 Si), so the two faces' values are of unlike states.", "In RPBE the reactant lies above the free molecule at this structure, so barriers and rates from that state mean little there."], "notes_on_the_results": {"doubts": ["The top, with the layer, moves an atom of the slab by about 0.92 Å, so it doesn't simply lie on the face as that was cut."]}, "run_times": ["a search for a fragment's layers with the learned potential PET-MAD (156 atoms): 7,983 s on 16 vCPUs (AMD EPYC).", "anneals by molecular dynamics, and relaxations with a learned potential, and not DFT (108 atoms): 103 s on one shared H100.", "relaxations with a learned potential, and not DFT (108 atoms): 1 s on one shared H100.", "rev-vdW-DF2 relaxation of a slab in our DFT code, 2 runs (108 atoms): 119 to 277 s each on 16 vCPUs (AMD EPYC, Intel Xeon).", "rev-vdW-DF2 single point on a slab in our DFT code, with a search for lower electronic states, 4 runs (108 to 121 atoms): 53 to 467 s each on 16 vCPUs (AMD EPYC, Intel Xeon).", "a search for a fragment's poses with the learned potential PET-MAD (97 atoms): 691 s on 16 vCPUs (Intel Xeon).", "a search for a step's saddles with the learned potential PET-MAD, 2 runs (97 to 121 atoms): 1,569 to 2,485 s each on 16 vCPUs (AMD EPYC).", "a search for a fragment's poses among spectators with the learned potential PET-MAD (121 atoms): 622 s on 16 vCPUs (Intel Xeon).", "rev-vdW-DF2 search for a saddle and its ends in our DFT code, with the learned potential PET-MAD choosing the steps, 3 runs (121 atoms): 1,034 to 6,299 s each on 16 vCPUs (AMD EPYC, Intel Xeon).", "r²SCAN+rVV10 single point on a slab in our DFT code, with a search for lower electronic states, 2 runs (108 to 121 atoms): 145 to 257 s each on 16 vCPUs (AMD EPYC, Intel Xeon).", "optB88-vdW single point on a slab in our DFT code, with a search for lower electronic states, 2 runs (108 to 121 atoms): 39 to 73 s each on 16 vCPUs (AMD EPYC, Intel Xeon).", "RPBE single point on a slab in our DFT code, with a search for lower electronic states, 2 runs (108 to 121 atoms): 44 to 64 s each on 16 vCPUs (Intel Xeon).", "rev-vdW-DF2 force constants of an adsorbate by finite differences in our DFT code, 3 runs (121 atoms): 344 to 723 s each on 16 vCPUs (AMD EPYC, Intel Xeon)."]}